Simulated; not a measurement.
{"formula": "Ba2Pd3Sn4Ge", "space_group": "P-4m2", "property": "optical response and colour of a metal", "method": {"name": "r²SCAN", "program": "dft", "known_error": "In our tests on 21 metals, its reflectance near 633 nm missed the measured one by 4 percentage points in the median, but by 19 to 28 in copper, TiN and AuAl₂, and in an earlier test by 38 in VN."}, "notes": ["The spectrum is that of independent particles, without local fields or spin–orbit coupling. The free electrons' damping isn't calculated, but taken as 0.1 eV. The transitions between bands are smeared by 0.1 eV, and their lifetimes, which would smooth peaks and dips, are left out.", "A reflectance is a flat surface's at normal incidence, and the colour is that of its mirror reflection in daylight. They and ε are means over polarisations. The film is free-standing and has that mean ε, and the sunlight is AM1.5G. The sphere is far smaller than the wavelength, and a value for a range is a mean over photon energy.", "The lowest plasmon is taken as the first energy at which ε₁ rises through zero with an ε₂ under 2, or under 5 if that zero is sharp. The strongest peak of energy loss can lie far higher. Over 8 eV ε₁ often grazes zero, so the plasmon can be many eV wide, and another zero could have counted. Its energy hasn't been tested against measurement."], "structure": {"cell": {"a": 4.769, "c": 10.984}, "sites": [["Ba", "2g", 0, 0.5, 0.2467], ["Pd", "1a", 0, 0, 0], ["Pd", "2g", 0, 0.5, 0.6226], ["Sn", "1c", 0.5, 0.5, 0.5], ["Sn", "1d", 0, 0, 0.5], ["Sn", "2g", 0, 0.5, 0.8683], ["Ge", "1b", 0.5, 0.5, 0]], "relaxed_in": "r²SCAN", "starting_structure": "a calculated one from the Alexandria database"}, "values": {"unscreened_plasma_energy_of_free_electrons_eV": 3.79, "least_unscreened_plasma_energy_over_polarisations_eV": 1.82, "polarisation_of_plasmon_and_onset": "across c", "lowest_plasmon_eV": 11.58, "interband_onset_eV": null, "reflectance_percent": {"450 nm": 41, "550 nm": 52, "633 nm": 61, "650 nm": 63}, "permittivity_at_633_nm": {"ε1": -7.8, "ε2": 12}, "interband_ε2": {"0.5 eV": 72, "0.75 eV": 47, "1 eV": 44, "1.25 eV": 31, "1.5 eV": 19, "2 eV": 12, "3 eV": 9.5, "5 eV": 6.2}, "plasmonic_quality_−ε1/ε2_at_633_nm": 0.64, "colour_CIELAB": {"L*": 78, "a*": 4, "b*": 12, "C*": 13}, "sunlight_absorbed_by_an_opaque_piece_percent": 39, "daylight_through_a_10_nm_film_percent": 40, "width_of_hyperbolic_range_eV": 0.0, "absorption_of_a_small_sphere_in_water_um2_per_um3": {"400 to 700 nm": 24, "700 to 1350 nm": 5.3}, "mean_interband_ε2_from_800_to_2500_nm": 40}, "ground_state": {"method": "r²SCAN", "program": "dft", "energy_above_hull_meV_per_atom": 43, "magnetic_order": "none"}, "notes_on_the_results": {"notes": ["The free electrons' plasma energy is 3.79 eV (4.5 across c and 1.8 along c). The plasmon is given for light polarised across c, where the crystal conducts best. With the transitions between bands, the lowest plasmon lies at 11.58 eV, where that polarisation's ε₁ rises through zero and ε₂, with the free electrons' part, is 0.76.", "For light polarised across c, the ε₂ of the transitions between bands is already over 1 at 0.3 eV, the lowest energy that is looked at, so no onset is given. A clear window, in which it stays under 1 just above the plasmon, is looked for only where the plasmon lies under 5 eV.", "At 633 nm, by axis, ε is −9.6 + 13i across c and −4.3 + 12i along c. Depending on the polarisation, it reflects 65% across c and 54% along c, a contrast of 12 points by the unrounded values.", "The absorption of a small sphere of it in water has no strong, clear peak between 0.5 and 5 eV, but rises to 75 μm² per μm³ by 5 eV. The sphere's plasmon needs ε₁ near −3.5 and a small ε₂.", "From 2.33 eV to 4.34 eV, ε₁ is negative for one polarisation and positive for another, and that is the widest of several such stretches. But to count as hyperbolic it has to be larger in size than ε₂ in both, and no such range is 0.05 eV wide. Within that stretch it comes nearest at 2.59 eV, where ε is −2.8 + 8.4i across c and 2.7 + 8.0i along c."]}, "run_times": {"this_property": ["r²SCAN single point with independent-particle optics (10 atoms, 256 k-points, 128-point k-mesh for the optics, 169 bands, k·p interpolation between the k-points): 2.0 min on 4 vCPUs (AMD EPYC)."]}}